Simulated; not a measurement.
{"title": "the first reaction of H• near the Si–Si back bond of (*Ge)(*Si)(*SiH)SiH, on Si(100)-(2×1), with one H on each dimer atom", "sort": "an etchant's first reaction at a bond", "process": "chemical etching, by neutral molecules or atoms in a vacuum, with no ions, light or solvent", "equation": "the surface + H(g) → H (on the site's own Si49), with the surface's Ge48–Si49 parted", "notation": "A star marks an atom that is bound to the rest of the solid, a dot a dangling bond, and (g) one molecule or atom in the gas.", "surface": "Si(100)-(2×1), with one H on each dimer atom. Ge took the place of one of the Si atoms that bind the reacting atom to the solid.", "molecules": ["H, hydrogen atom"], "method": {"slab": "The slab was cut from the bulk crystal, with 7 atomic layers and an H-capped back. The lowest 2 layers and their H are held. For this record DFT relaxed all but the 32 held atoms of the slab's 80 (GeSi₅₅H₂₄), in a periodic cell of 10.87 by 10.87 Å at 90° (1.18 nm²) that is 25 Å high.", "dft": "Plane-wave PAW DFT, with a cutoff of 510 eV (around which the plane waves fade out), a 2×2 mesh of k-points shifted from Γ by 0.5 and 0.5 of a step, Gaussian smearing of 0.01 eV and a dipole correction. Each gas is one molecule in a box, at the same cutoff. Structures were converged on r²SCAN+rVV10's own forces, to 0.03 eV/Å unless a doubt says otherwise, by our optimiser, in which a learned potential only chooses the next point. Each energy is then a single point with a search for lower electronic states, magnetic ones included. The values in HSE06-D3(BJ), rev-vdW-DF2 and RPBE are such single points on r²SCAN+rVV10's structures, and not those methods' own minima or saddles. RPBE has no dispersion term, so can put a state that dispersion binds, as it does a large adsorbed molecule, far too high.", "search": "Paths were searched with the potential PET-MAD (PET-MAD-S 1.6, learned from r²SCAN without spin), with D3(BJ) added. From 2 choices of reacting atoms it relaxed 80 poses with the bonds half made, tried to climb from 4 of them to saddles, and drove the bonds from 10 other starts, and found 6 paths, repeats included. The choices were of these sorts: at the reacting atom; at its neighbour. One of the lowest paths was then tried in DFT. A lower path, or another reaction altogether, may exist. Any barrier between the gas and the path's start wasn't searched for in DFT. Beside those counts, a second search from 24 new starts, with another learned potential, offered DFT no further path. Paths that begin after some other reaction were refused.", "clusters": "A value “on a cluster” is the slab's in HSE06-D3(BJ), plus the named method's less HSE06-D3(BJ)'s on H17GeSi8, which is cut from each structure around the reacting atoms, with H on its 12 cut bonds. A gas is its own cluster. Those runs are the DFT code's, all-electron and scalar-relativistic, with the functionals in x2c-TZVPPall with added diffuse functions, and with no counterpoise correction. CCSD(T) is on restricted Hartree–Fock orbitals, with a frozen core and frozen natural orbitals, in x2c-TZVPPall, and MP2 adds the step to x2c-QZVPPall with diffuse functions, without extrapolating. Whatever the cluster leaves out, such as most of a molecule's binding by dispersion, stays the hybrid's. As a test of the cut, the change from r²SCAN+rVV10 to HSE06-D3(BJ) in the reaction energy differs by 0.00 eV between cluster and slab, or 0% of that value.", "zero_point_terms": "They are harmonic, from the vibrations of 7 atoms at and around the reacting bonds, with all the others held.", "warnings": "The optimiser's points go through the program's interface for dynamics, which can warn of a trajectory's energy whenever the search jumps to an unrelated structure. A real change of electronic state at a given structure shows against its single point, and is then listed as a doubt."}, "known_errors": ["For five abstractions of H from silanes and germane by H or Br atoms in the gas, whose measured activation energies are 0.03 to 0.22 eV, r²SCAN+rVV10 and HSE06-D3(BJ) gave no barrier, and CCSD(T) on r²SCAN+rVV10's paths was 67% too low, so all missed our mark. The highest step of one atom's removal didn't predict the measured activation energies of eight whole etches of Si and SiO₂, and missed our mark. Three of those, all by halogens or their atoms, had a stage for which no path to a stable product was found, and the other five were off by 0.8 eV on average (about 80%).", "In a random 44 steps with a whole barrier, a harder search from another seed moved that by a mean 0.04 eV (3%), and lowered no highest saddle by over 0.05 eV, but in two it found only a barrier 0.3 or 0.5 eV (5 or 48%) higher. Of eight with a partial or stray path, it lowered one by 1.05 eV (75% of those barriers' mean). Of 11 with no barrier, it gave a saddle in one. ", "Energies are electronic ones, extrapolated to no smearing, with no zero-point, thermal or entropy terms and no spin–orbit coupling. They hold for this slab and coverage, and the slab's size wasn't varied for this case.", "Only this bond was searched, so the etchant may react more easily at another. "], "doubts": ["Semilocal DFT spreads an unpaired electron too widely, which usually lowers a radical's barriers, and can remove them.", "This is the flat monohydride, whereas a wafer that was last cleaned in HF is rougher and richer in H.", "Some of these results are doubtful; see the notes after them."], "reacting_bonds": {"mechanism_searched": "A search for the cleavage of just this bond found no path from the whole etchant and surface. So this one asked only for the radical's binding to either of its atoms, and the equation tells what followed. A further try then did find a path for that cleavage, which has a record of its own.", "how_the_search_began": "at the reacting atom", "bonds_to_form": ["Si49–H81"]}, "outcome": "No barrier was found along this path. DFT followed it downhill to the reacted state. It starts 0.07 eV below the reactants apart, with the gas's nearest atom 2.4 Å from one of the surface's.", "values": [{"quantity": "barrier from the path's start to its end", "definition": "No saddle was found, in r²SCAN+rVV10. The other methods didn't test that.", "eV": {"r²SCAN+rVV10": 0.0}}, {"quantity": "reaction energy", "definition": "The energy of the path's end less that of the reactants apart. It's negative where the step releases energy. The product is the minimum in which this path ends, and may not be the lowest.", "eV": {"r²SCAN+rVV10": -1.13, "CCSD(T) on a cluster": -1.04, "HSE06-D3(BJ)": -1.04, "rev-vdW-DF2": -1.24, "RPBE": -1.03, "ωB97M-V on a cluster": -1.14}, "agreement": "The slab's 3 methods with dispersion agree on the sign, and span 0.20 eV, or 18% of r²SCAN+rVV10's value. RPBE, without dispersion, has the same sign as r²SCAN+rVV10.", "zero_point_term_to_add_eV": {"r²SCAN+rVV10": 0.2}}], "states": {"about": "All of these are r²SCAN+rVV10's, unless a key names another method. An atom's number is its place in the cell, and a bonded neighbour is any atom within about 1.3 times the sum of the covalent radii, which at a saddle can be a mere contact. Energies count from the surface before the step, with any arriving gas far away. Stiff vibrations are the harmonic ones above 1300 cm⁻¹, of the atoms around the reacting bonds alone. Bader's charges are left out where their basins were doubtful, and on a slab with covalent bonds between like atoms, where their signs can mislead. Löwdin's are on another scale, and are too positive by the electrons that their orbitals miss, as their mean shows. Atoms' moments are Hirshfeld's. A slab's gap and edges are those of the whole thin slab at its k-points, surface states and underside included, so they aren't the material's own. Those points omit Γ, so they can overstate even the slab's gap, and serve only to compare states. The dipole is the whole cell's, and is positive where its positive end is on top.", "in_order": [{"state": "the surface before the step", "is": "a minimum", "stiff_vibrations_per_cm": [2155, 2162], "bonded_neighbours_Å": {"Si49": "H73 1.49, Si41 2.35, Si52 2.41, Ge48 2.39"}, "loewdin_charges_e": {"Si49": 0.18, "mean of all atoms": 0.04}, "gap_eV": {"r²SCAN+rVV10": 1.68, "HSE06-D3(BJ)": 2.11}, "band_edges_from_the_vacuum_eV": {"r²SCAN+rVV10": {"highest_filled": -5.23, "lowest_empty": -3.54}, "HSE06-D3(BJ)": {"highest_filled": -5.47, "lowest_empty": -3.36}}, "dipole_e_Å": 0.04}, {"state": "the arriving gas", "is": "an atom of H", "bonded_neighbours_Å": {"H81": "none"}, "loewdin_charges_e": {"H81": 0.0, "mean of all atoms": 0.0}, "moments_muB": {"molecule": 1.0, "H81": 1.0}}, {"state": "the path's start", "is": "no minimum, but the point from which DFT's free relaxation began, as the potential's search placed it", "energy_eV": -0.07, "lengths_Å": {"Si49–H81": 3.35}}, {"state": "the path's end", "is": "a minimum", "energy_eV": -1.13, "lengths_Å": {"Si49–H81": 1.5}, "stiff_vibrations_per_cm": [2107, 2150, 2180], "bonded_neighbours_Å": {"Si49": "H73 1.49, H81 1.50, Si52 2.39, Si41 2.39", "H81": "Si49 1.50"}, "loewdin_charges_e": {"Si49": 0.26, "H81": -0.07, "mean of all atoms": 0.04}, "moments_muB": {"cell": 1.0, "Ge48": 0.46}, "gap_eV": {"r²SCAN+rVV10": 0.74, "HSE06-D3(BJ)": 1.08}, "dipole_e_Å": 0.01, "other_bonds_since_the_reactants": "Ge48–Si49 parted"}]}, "structures": {"about": "Positions in Å of the reacting groups and the atoms that hold them, with the vacuum along +z. The minima and saddles are r²SCAN+rVV10's. The slab is periodic in its plane, so two bonded atoms may be printed a cell apart.", "the path's start": "Si41 4.16 6.72 13.73; Ge48 1.42 4.01 13.75; Si49 3.26 4.94 14.97; Si52 4.94 3.22 14.95; H73 2.89 5.32 16.37; H81 4.61 5.72 17.93", "the path's end": "Si41 4.16 6.67 13.80; Ge48 1.34 3.99 13.65; Si49 3.81 5.08 15.55; Si52 5.07 3.13 15.01; H73 2.46 4.87 16.14; H81 4.62 5.64 16.68"}, "notes_on_the_results": {"doubts": ["By the path's end, Ge48–Si49 parted too. The search didn't ask for that, and the energies include it."]}, "run_times": ["r²SCAN+rVV10 relaxation, with the learned potential PET-MAD choosing the steps, 5 runs (80 to 81 atoms): 42 to 684 s each on 16 vCPUs (AMD EPYC, AMD EPYC 9755, Intel Xeon).", "r²SCAN+rVV10 single point, with a search for lower electronic states, 9 runs (80 to 81 atoms): 53 to 294 s each on 16 vCPUs (AMD EPYC, Intel Xeon).", "search for the step's paths with the learned potential PET-MAD and D3(BJ), 2 runs (81 atoms): 363 to 3,517 s each on 16 vCPUs (AMD EPYC).", "starts for a second search with the learned potential PET-MAD and D3(BJ), 2 runs (81 atoms): 107 to 112 s each on 8 vCPUs (AMD EPYC).", "searches for saddles and their ends with a learned potential, and not DFT, 2 runs (81 atoms): 10 to 52 s each on one shared H100.", "search for the lowest product with the learned potential PET-MAD and D3(BJ) (81 atoms): 161 s on 16 vCPUs (AMD EPYC).", "r²SCAN+rVV10 relaxation of a molecule in the DFT code, with the learned potential PET-MAD choosing the steps (1 atoms): 36 s on 8 vCPUs (AMD EPYC).", "r²SCAN+rVV10 single point of a molecule in the DFT code, with a search for lower electronic states (1 atoms): 39 s on 8 vCPUs (AMD EPYC).", "r²SCAN+rVV10 search for saddles and their ends in the DFT code, with the learned potential PET-MAD choosing the steps (81 atoms): 344 s on 16 vCPUs (AMD EPYC).", "rev-vdW-DF2 single point of a molecule in the DFT code, with a search for lower electronic states (1 atoms): 11 s on 8 vCPUs (AMD EPYC).", "RPBE single point of a molecule in the DFT code, with a search for lower electronic states (1 atoms): 8 s on 8 vCPUs (AMD EPYC).", "HSE06-D3(BJ) single point of a molecule in the DFT code, with a search for lower electronic states (1 atoms): 8 s on 8 vCPUs (AMD EPYC).", "rev-vdW-DF2 single point, with a search for lower electronic states, 3 runs (80 to 81 atoms): 45 to 77 s each on 16 vCPUs (AMD EPYC, Intel Xeon).", "RPBE single point, with a search for lower electronic states, 3 runs (80 to 81 atoms): 37 to 139 s each on 16 vCPUs (AMD EPYC, Intel Xeon).", "HSE06-D3(BJ) single point, with a search for lower electronic states, 2 runs (80 to 81 atoms): 15 to 27 s each on one H200.", "r²SCAN+rVV10 force constants by finite differences in the DFT code, 4 runs (80 to 81 atoms): 180 to 1,174 s each on 16 vCPUs (AMD EPYC, Intel Xeon).", "r²SCAN+rVV10 force constants by finite differences in the DFT code (1 atoms): 29 s on 8 vCPUs (AMD EPYC).", "single points of a molecule or a capped cluster in HSE06-D3(BJ), ωB97M-V, r²SCAN+rVV10, in a triple-zeta basis, in the DFT code, 5 runs (1 to 26 atoms): 4 to 62 s each on 8 vCPUs (AMD EPYC, Intel Xeon).", "CCSD(T) of a molecule or a capped cluster in a triple-zeta basis, with MP2 in a quadruple-zeta one, in the DFT code, 4 runs (25 to 26 atoms): 106 to 680 s each on 32 vCPUs (AMD EPYC, Intel Xeon).", "CCSD(T) of a molecule or a capped cluster in a triple-zeta basis, with MP2 in a quadruple-zeta one, in the DFT code (1 atoms): 3 s on 8 vCPUs (AMD EPYC).", "search for open lines to the bond with the learned potential PET-MAD and D3(BJ) (81 atoms): 263 s on 16 vCPUs (AMD EPYC).", "r²SCAN+rVV10 search for a direct attack in the DFT code, with the learned potential PET-MAD choosing the steps, 5 runs (81 atoms): 402 to 776 s each on 16 vCPUs (AMD EPYC, Intel Xeon).", "first guesses at the step's saddles with the learned potential PET-MAD and D3(BJ) (81 atoms): 118 s on 16 vCPUs (AMD EPYC).", "relaxations with a learned potential, and not DFT (81 atoms): 14 s on one shared H100.", "checks of the proposed structures with the learned potential PET-MAD and D3(BJ) (81 atoms): 23 s on 8 vCPUs (AMD EPYC).", "search for an intact product with the learned potential PET-MAD and D3(BJ) (81 atoms): 303 s on 16 vCPUs (AMD EPYC).", "HSE06-D3(BJ) single point, with a search for lower electronic states (81 atoms): 369 s on 16 vCPUs (Intel Xeon)."]}